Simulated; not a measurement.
{"formula": "Ag2AsPS4", "space_group": "P1", "property": "lattice thermal conductivity", "of": {"temperature_K": 300}, "method": {"name": "the phonons' Boltzmann equation with three-phonon, four-phonon and isotope scattering, and wave-like tunnelling between branches, on forces from r²SCAN+rVV10", "program": "The DFT code, phono3py 4.13 and FourPhonon 1.3, with our own scripts for the force constants", "known_error": "In our test of r²SCAN near 300 K on 7 crystals with such strongly damped phonons, it was typically a factor of 1.4 from the measured value, and mostly too low."}, "notes": ["As and P are ordered here on sites with like surroundings, over which a real sample may mix them at random. The conductivity is the ordered model's. Scattering by disorder is left out, so the disordered alloy's may be several times lower, above all where it mixes unlike masses.", "The conductivity is a mean over directions, for the perfect lattice as it is at 0 K, whether or not that survives to this temperature.", "The force constants were fitted to the forces in 296 randomly displaced supercells, with Born charges found by perturbation theory with r²SCAN.", "The strongest bonds set the cubic forces' share, which says little of a loosely held atom.", "The carriers' medians are weighted by the heat that each mode carries, and that of the free path needn't be the product of the other two. These medians follow whichever modes still carry the heat, so more scattering can raise them.", "The carriers' speed along a direction is only its part that way, and the figures that name no direction are of the mean.", "Branches are counted from the lowest at each wavevector.", "The phonons' mesh has 1,331 wavevectors, and a listed mode's share of the heat is that of all its equivalent wavevectors together. The modes nearest Γ also stand for the longer waves that the mesh misses, so their shares, and those of the lowest frequencies, depend on the mesh. The four-phonon rates are sampled at random, so the lifetime and share of a mode that is scattered mostly that way can be far off.", "Tunnelling between branches is in the conductivity, and is left out of the shares of the heat and of the medians.", "An element's sites are numbered in the order in which the structure lists them.", "Wavevectors q are in the reciprocal axes of the conventional cell.", "The remaining notes are on the crystal's structure and ground state.", "r²SCAN+rVV10 puts Cu's and Ag's filled d levels too high, so such a compound's gap is typically 0.6 to 1.1 eV too narrow, and can close."], "caution": "Some of these results are doubtful; see the notes after them.", "values": {"conductivity_W_per_m_K": 1.2, "conductivity_by_axis_W_per_m_K": {"a": 1.0, "b": 0.95, "c": 1.6}, "principal_conductivities_W_per_m_K": [0.66, 1.2, 1.6], "isotopically_pure_conductivity_W_per_m_K": 1.2, "conductivity_in_100_nm_grains_W_per_m_K": 0.86, "conductivity_by_axis_within_one_100_nm_grain_W_per_m_K": {"a": 0.73, "b": 0.68, "c": 1.2}, "frequency_below_which_heat_is_carried_in_100_nm_grains_cm-1": {"50%": 31, "90%": 96}, "percent_of_heat_by_the_lowest_three_branches_in_100_nm_grains": 71, "lattice_thermal_diffusivity_mm2_per_s": 0.71, "isochoric_heat_capacity_MJ_per_m3_K": 1.64, "heat_carriers": {"median_free_path_nm": 24, "median_speed_km_per_s": 1.7, "median_lifetime_ps": 13, "percent_of_heat_capacity_that_carries_half_the_heat": 0.6}, "heat_carriers_along_the_best_direction": {"median_speed_km_per_s": 1.4, "median_lifetime_ps": 10, "percent_of_heat_capacity_that_carries_half_the_heat": 0.62}, "heat_carriers_along_the_worst_direction": {"median_speed_km_per_s": 1.0, "median_lifetime_ps": 15, "percent_of_heat_capacity_that_carries_half_the_heat": 0.28}, "frequency_below_which_heat_is_carried_cm-1": {"50%": 25, "90%": 84}, "percent_of_heat_by_frequency_cm-1": {"0 to 20": 39, "20 to 40": 35, "40 to 60": 10, "60 to 80": 5, "80 to 100": 5, "100 to 120": 2, "over 120": 4}, "percent_of_heat_by_branch": {"1": 31, "2": 27, "3": 21, "4": 3, "5": 5, "6": 3, "7 to 24": 11}, "modes_that_carry_the_most_heat": [{"branch": 3, "at": "q = (1/11, 0, 0)", "equivalent_wavevectors": 2, "frequency_cm-1": 18, "speed_km_per_s": 3.3, "lifetime_ps": 49, "percent_of_heat": 3.3}, {"branch": 1, "at": "q = (0, 1/11, 0)", "equivalent_wavevectors": 2, "frequency_cm-1": 7, "speed_km_per_s": 2.0, "lifetime_ps": 110, "percent_of_heat": 3.0}, {"branch": 3, "at": "q = (0, 1/11, 0)", "equivalent_wavevectors": 2, "frequency_cm-1": 17, "speed_km_per_s": 3.2, "lifetime_ps": 45, "percent_of_heat": 2.9}, {"branch": 1, "at": "q = (0, 0, 1/11)", "equivalent_wavevectors": 2, "frequency_cm-1": 7, "speed_km_per_s": 2.2, "lifetime_ps": 100, "percent_of_heat": 2.7}, {"branch": 2, "at": "q = (1/11, 0, 0)", "equivalent_wavevectors": 2, "frequency_cm-1": 12, "speed_km_per_s": 2.5, "lifetime_ps": 66, "percent_of_heat": 2.6}, {"branch": 1, "at": "q = (1/11, 0, 0)", "equivalent_wavevectors": 2, "frequency_cm-1": 7, "speed_km_per_s": 1.9, "lifetime_ps": 110, "percent_of_heat": 2.4}, {"branch": 2, "at": "q = (0, 1/11, 0)", "equivalent_wavevectors": 2, "frequency_cm-1": 11, "speed_km_per_s": 2.4, "lifetime_ps": 61, "percent_of_heat": 2.2}, {"branch": 3, "at": "q = (1/11, −1/11, 0)", "equivalent_wavevectors": 2, "frequency_cm-1": 24, "speed_km_per_s": 3.3, "lifetime_ps": 27, "percent_of_heat": 1.7}], "heat_capacity_weighted_anharmonic_linewidth_percent_of_frequency": 4.5, "cubic_forces_at_classical_thermal_displacements_percent_of_harmonic": 19, "four_phonon_percent_of_heat_carrying_phonons_scattering": 17, "tunnelling_percent_of_conductivity": 11}, "structure": {"cell": {"a": 5.566, "b": 5.547, "c": 5.979, "alpha": 91.21, "beta": 91.52, "gamma": 98.86}, "sites": [["Ag", "1a", 0, 0, 0], ["Ag", "1a", -0.0193, 1.0063, 0.497], ["As", "1a", 0.3631, 0.6145, 0.8093], ["P", "1a", 0.5843, 0.3532, 0.311], ["S", "1a", 0.2529, 0.4004, 0.1273], ["S", "1a", 0.3931, 0.2526, 0.6141], ["S", "1a", 0.6231, 0.9923, 0.2357], ["S", "1a", 0.975, 0.6401, 0.7444]], "relaxed_in": "r²SCAN+rVV10", "starting_structure": "a calculated one from the Alexandria database"}, "ground_state": {"method": "r²SCAN+rVV10", "program": "dft", "energy_above_hull_meV_per_atom": 108, "magnetic_order": "none"}, "notes_on_the_results": {"notes": ["The direction of the lowest principal value lies 38° from the normal to a and c.", "The conductivity would be 20% higher without four-phonon scattering, and 1% lower in the relaxation-time approximation.", "Our own correction for the longest sound waves, which phono3py's mesh samples poorly, gives 13% of the conductivity.", "The grains' walls are taken to scatter every phonon. The conductivity in grains includes 0.12 W/(m K) of tunnelling, which was calculated again with the walls' scattering added to the modes' widths. The values by axis within one grain include tunnelling.", "Tunnelling isn't calculated again for the mean values without four-phonon scattering and with one isotope of each element, but is held at 0.12 W/(m K).", "By the fitted force constants, the lowest optical mode at Γ is 43 cm⁻¹, with 79% of its kinetic energy on Ag (45% on Ag2 and 34% on Ag1) and 19% on S; and the lowest mode of the waves that double the cell, at q = (1/2, 1/2, 0), is 26 cm⁻¹, with 73% of its kinetic energy on Ag (48% on Ag2 and 26% on Ag1) and 20% on S. Under 40 cm⁻¹ the fit can be off by tens of cm⁻¹, and can hide a weak instability. A mode can be low because its atoms are heavy, so these shares needn't show which atom is held most loosely.", "At 300 K its phonons are strongly damped. Heat then also shifts their frequencies, which is left out, and can change the value by a third or more.", "A separate calculation of its harmonic spectrum, by frozen waves, found no imaginary mode at its own wavevectors.", "The remaining notes are on the crystal's structure and ground state.", "The crystal's relaxation moved far from the starting structure."]}, "run_times": {"this_property": ["Drawing of randomly displaced supercells: 2 s on 4 vCPUs (Intel Xeon).", "r²SCAN+rVV10 single point, 204 runs: from 5 s (32 atoms, 2×2×2 k-mesh) to 33 s (40 atoms, 9 k-points) on 16 vCPUs, summing to 41 min.", "r²SCAN+rVV10 single point, 96 runs: from 17 s (24 atoms, 2×2×2 k-mesh) to 51 s (24 atoms, 12 k-points) on 4 vCPUs (Intel Xeon), summing to 46 min.", "r²SCAN DFPT permittivity and Born charges with their ground state (8 atoms, 90 k-points, further k-points of its own for the field's response): 21 s on 16 vCPUs (AMD EPYC).", "phono3py and FourPhonon, phonon Boltzmann transport with three-phonon scattering and randomly sampled four-phonon processes, after a fit of force constants to given forces (8 atoms, 1,331 three-phonon q-points): 11 min on 16 vCPUs (Intel Xeon).", "Together these used 17 vCPU-hours."]}}